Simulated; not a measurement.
{"formula": "CsYZnSe3", "space_group": "Cmcm", "property": "refractive index and optical absorption", "method": {"name": "r²SCAN+rVV10 by independent particles, moved to HSE06's gap, without excitons, local fields, phonons or spin–orbit coupling", "program": "dft", "known_error": "In our tests on 54 crystals with direct gaps over 1.2 eV, it missed the refractive index measured below the gap by 3% on average, while Abbe numbers were about a quarter too high, and absorption near the edge was often only half the measured."}, "notes": ["The onsets share the error of HSE06's gap. In our tests on 150 semiconductors to which it gave 1 to 4 eV, HSE06 missed the measured gap by 0.3 eV on average, and was up to about 1 eV too narrow in ionic ones.", "The remaining notes are on the crystal's structure and ground state.", "The gap in r²SCAN+rVV10 is typically 20 to 30% too narrow, by our tests."], "caution": "Some of these results are doubtful; see the notes after them.", "values": {"refractive_index_at_long_wavelengths": 2.29, "electronic_permittivity": 5.22, "refractive_index_at_589_nm": 2.41, "refractive_index_at_589_nm_by_polarisation": {"along a": 2.45, "along b": 2.32, "along c": 2.46}, "birefringence_at_long_wavelengths": 0.114, "birefringence_at_589_nm": 0.146, "abbe_number": 13, "onset_of_direct_absorption_at_1_per_μm_eV": 3.2, "onset_above_band_gap_eV": 0.15, "onset_of_direct_absorption_at_10_per_μm_eV": 3.75, "direct_absorption_at_589_nm_per_μm": 0, "efficiency_of_an_ideal_solar_cell_0.5_μm_thick_by_direct_absorption_percent": 2.6}, "structure": {"cell": {"a": 4.129, "b": 15.784, "c": 10.908}, "sites": [["Cs", "4c", 0, 0.2589, 0.25], ["Y", "4a", 0, 0, 0], ["Zn", "4c", 0, 0.5409, 0.25], ["Se", "4c", 0, 0.946, 0.25], ["Se", "8f", 0, 0.3807, 0.5587]], "relaxed_in": "r²SCAN+rVV10", "starting_structure": "a measured one from the Crystallography Open Database"}, "ground_state": {"method": "r²SCAN+rVV10", "program": "dft", "energy_above_hull_meV_per_atom": 0, "magnetic_order": "none"}, "notes_on_the_results": {"notes": ["Every transition is moved up by 0.52 eV, which makes the least direct gap 3.12 eV, as in HSE06. The band gap in HSE06 is 3.05 eV, and without phonons nothing is absorbed between the two.", "The transition across r²SCAN+rVV10's least direct gap, at Γ, is weak: its Kane energy 2|p|²/m is 0.05 eV, as a mean over polarisations (0.15 along a, 0.00 along b and 0.00 along c). The first transition at that point whose mean Kane energy is 1 eV or more lies 0.14 eV higher.", "Some polarisation reaches 1 per μm at 3.16 eV, and at 3.37 eV all of them do, a spread of 0.20 eV. By axis, it is first reached at 3.16 eV along a, 3.37 eV along b and 3.29 eV along c.", "Up to 10 eV, the mean ε₂, smoothed, has peaks of 8.0 at 4.7 eV, 7.4 at 6.4 eV and 7.5 at 7.2 eV.", "Sunlight (AM1.5G) offers 1.6 mA/cm² above the band gap of 3.05 eV, of which a film 500 nm thick on a mirror, with no reflection at its front, absorbs 1.0 by direct transitions. With only the radiative loss of a perfect absorber with that gap, a film's efficiency would be 2.6%.", "Spin–orbit coupling, which is left out, narrows the band gap by 0.09 eV, and may move the onsets by as much."]}, "run_times": {"this_property": ["HSE06 single point with band energies (12 atoms, 48 k-points, bands at 1 k-point): 27 s on 16 vCPUs (AMD EPYC).", "r²SCAN+rVV10 single point with independent-particle optics, 2 runs (12 atoms, 81 k-points): 27 s (1 k-point for the optics, 37 empty bands) and 8.5 min (73 empty bands) on 4 vCPUs (AMD EPYC).", "Together these used 43 vCPU-minutes."]}}